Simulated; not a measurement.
{"formula": "K2Am2Ti3O10", "space_group": "Fmm2", "property": "refractive index and optical absorption", "method": {"name": "r²SCAN by independent particles, moved to HSE06's gap, without excitons, local fields, phonons or spin–orbit coupling", "program": "dft", "known_error": "We have no test on magnets, and in our tests on 54 other crystals with direct gaps over 1.2 eV, it missed the refractive index measured below the gap by 3% on average."}, "notes": ["Spin–orbit coupling, which is left out, splits a partly filled f shell, and may change the gap and this spectrum markedly.", "The onsets share the error of HSE06's gap. We have no test on such magnets, and in our tests on four magnetic dioxides of actinides HSE06 missed the measured gap by 0.3 eV on average.", "Coordinates of k are in the reciprocal axes of the conventional cell.", "The remaining notes are on the crystal's structure and ground state.", "Nearly all the compounds of Am from which the hull is built are copies of like elements' compounds, so a missing competing phase is likelier than usual.", "A partly filled 5f shell has several states in r²SCAN, and a calculation can end in one that is up to 0.1 eV per atom above the lowest, with another gap and another ranking of the magnetic orders. In our tests against measurement, r²SCAN bound trivalent americium too weakly, by about 0.8 eV for each Am atom, and tetravalent by 0.4. So it can make americium divalent where it really isn't.", "The ground state's moments on americium are the spins alone, without the orbital moments that spin–orbit coupling brings. In trivalent americium, the usual kind, the orbital moment cancels the spin, so americium may really have no moment.", "r²SCAN puts the filled 5f levels of americium too high and the empty ones too low, so the real gap may be much wider than r²SCAN's, as it was by 1.5 to 2 eV in our tests of three dioxides.", "The ground state's two gaps alone don't show whether spin–orbit coupling has inverted the bands.", "r²SCAN can choose the wrong magnetic order, or give one to a crystal that really has none."], "caution": "Some of these results are doubtful; see the notes after them.", "structure": {"cell": {"a": 5.467, "b": 29.401, "c": 5.482}, "sites": [["K", "8c", 0, 0.2077, 0], ["Am", "8c", 0, 0.0717, 0.012], ["Ti", "4a", 0, 0, 0.4914], ["Ti", "8c", 0, 0.1391, 0.503], ["O", "8c", 0, 0.0645, 0.4816], ["O", "8c", 0, 0.1986, 0.4991], ["O", "8d", 0.2364, 0, 0.2127], ["O", "16e", 0.2464, 0.1256, 0.7536]], "relaxed_in": "r²SCAN", "starting_structure": "a guess, made by putting other elements into another crystal's structure, with its cell estimated from like compounds, by learned potentials and a fit to DFT's volumes"}, "values": {"refractive_index_at_long_wavelengths": 2.13, "electronic_permittivity": 4.53, "refractive_index_at_589_nm": 2.24, "refractive_index_at_589_nm_by_polarisation": {"along a": 2.26, "along b": 2.29, "along c": 2.18}, "birefringence_at_long_wavelengths": 0.091, "birefringence_at_589_nm": 0.11, "abbe_number": 7.8, "onset_of_direct_absorption_at_1_per_μm_eV": 2.77, "onset_above_band_gap_eV": 0.17, "onset_of_direct_absorption_at_10_per_μm_eV": 2.92, "direct_absorption_at_589_nm_per_μm": 0, "efficiency_of_an_ideal_solar_cell_0.5_μm_thick_by_direct_absorption_percent": 6.9}, "ground_state": {"method": "r²SCAN", "program": "dft", "energy_above_hull_meV_per_atom": 13, "magnetic_order": "ferromagnetic", "kind_of_order_is_decided_in_this_method": false}, "notes_on_the_results": {"notes": ["Every transition is moved up by 2.49 eV, which makes the least direct gap 2.77 eV, as in HSE06. The band gap in HSE06 is 2.60 eV, and without phonons nothing is absorbed between the two.", "The transition across r²SCAN's least direct gap, at a point near k = (0.14, 0.51, 0), is weak: its Kane energy 2|p|²/m is 0.04 eV, as a mean over polarisations (0.08 along a, 0.00 along b and 0.03 along c). No transition at that point up to 3.0 eV higher has a mean Kane energy of 1 eV.", "Some polarisation reaches 1 per μm at 2.77 eV, and at 2.94 eV all of them do, a spread of 0.16 eV. By axis, it is first reached at 2.77 eV along a, 2.94 eV along b and 2.77 eV along c.", "Up to 10 eV, the mean ε₂, smoothed by 0.1 eV, has peaks of 3.6 at 3.1 eV, 1.2 at 5.9 eV and 6.5 at 8.0 eV.", "Sunlight (AM1.5G) offers 5.0 mA/cm² above the band gap of 2.60 eV, of which a film 500 nm thick on a mirror, with no reflection at its front, absorbs 3.3 by direct transitions. With only the radiative loss of a perfect absorber with that gap, a film's efficiency would be 6.9%. That is as uncertain as the absorption near the edge.", "The shift exceeds the gap that it corrects, so the strength of the absorption near the edge is uncertain. Where that absorption is strong, the index is uncertain too, even at long wavelengths. In a magnet one shift for all transitions is crude, and those within an ion's own shell, which colour many such crystals, are missing. With Am, spin–orbit coupling could lower the edge by anything from almost nothing to about 1.2 eV, and no value from this spectrum is corrected for that. If p, d or f levels of Am form a band edge, spin–orbit coupling mixes them, which can brighten a weak or forbidden transition, though not one that parity forbids, and can shrink the spread between polarisations. r²SCAN misplaces the f levels of Am, so the transitions from or to them are unreliable.", "The remaining notes are on the crystal's structure and ground state.", "The magnetic order is undecided, since the lowest states are too close to rank with confidence."]}, "run_times": {"this_property": ["HSE06 single point with band energies, 2 runs (17 atoms, 35 k-points, bands at 11 k-points, spin-polarised): 8.0 to 9.5 min each on 16 vCPUs (Intel Xeon).", "PBEsol+U single point, 2 runs (17 atoms, 15 k-points, spin-polarised): 29 to 32 s each on 4 vCPUs (Intel Xeon).", "PBEsol+U search for the lowest filling of the orbitals (17 atoms, 15 k-points, spin-polarised, light settings): 66 s on 4 vCPUs (Intel Xeon).", "r²SCAN single point with independent-particle optics, 2 runs (17 atoms, 200 k-points, spin-polarised): 72 s (1 k-point for the optics, 59 empty bands) and 8.8 min (88 empty bands, k·p interpolation between the k-points) on 16 vCPUs (Intel Xeon).", "Together these used 7.5 vCPU-hours."]}}